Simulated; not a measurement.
{"formula": "Y4CoZn", "space_group": "C2/c", "property": "orbital make-up of the electronic states", "method": {"name": "r²SCAN, with Löwdin's projections of the states", "program": "our DFT code", "known_error": "In our tests on 61 crystals, our DFT code and VASP agreed within 0.05 eV on a centre and 1 point on a share nine times in ten, but another choice of orbitals often changes a share by 10 to 60% of itself, and typically moves a centre by 0.1 eV, or by 0.3 for an early metal's d and 0.7 for a metal's p."}, "notes": ["Our DFT code projects the states on free atoms' orbitals, made orthogonal by Löwdin's method, and our own script averages over energy, so counts and shares are approximate.", "A shell's centre is the mean energy of the middle 80% of its filled states, over all its element's atoms, and its marks are the means around their 10% and 90% points. Its count includes its share of the bonds, so a formally empty shell has one too.", "In our tests against measurement (in arXiv:1505.05245 and arXiv:2007.11150), r²SCAN put the d states of Zn and Cd 1.6 to 3.2 eV too high.", "Energies are from the Fermi level, and states are counted down to −12 eV, or −17 for Y 4d and Zn 3d. A shell may have gaps between its marks, so its centre is a mean and needn't be a level. Weight in a distant band can pull a mark far out, and the centre too.", "Densities of states are of both spins, and are converged to about 5%, except beside narrow peaks and in dips. Those at the Fermi level are averaged over about 0.1 eV, so beside a steep edge they take in its tail.", "The rest of the states lies in shells that aren't named, such as most elements' outer s, or in no orbital, as between the atoms. Most metals' empty p shells aren't projected on, so their neighbours' counts and shares take in part of that weight.", "The d shell of Y is wide enough to take in part of the neighbours' states, so its weight in the filled states and at the Fermi level can be too high.", "The remaining notes are on the crystal's structure and ground state.", "r²SCAN puts the magnetic metals Cr, Fe and Co too low in energy beside many of their compounds, so one that has been made can seem unstable, most of all where that element is among its competing phases.", "r²SCAN can give a metal moments that are too large, or that the real one lacks, and can choose the wrong order."], "caution": "The crystal's structure or ground state is in some doubt; see the notes after the results.", "structure": {"cell": {"a": 8.325, "b": 12.337, "c": 6.229, "beta": 104.87}, "sites": [["Y", "8f", 0.1035, 0.1707, 0.0363], ["Y", "8f", 0.2079, 0.4201, 0.4179], ["Co", "4e", 0, 0.0032, 0.25], ["Zn", "4e", 0, 0.6292, 0.25]], "relaxed_in": "r²SCAN", "starting_structure": "a calculated one from the Alexandria database"}, "values": {"filled_shells": {"Y 4d": {"electrons_per_atom": 2.2, "centre_eV": -1.4, "lower_mark_eV": -3.3, "upper_mark_eV": -0.3}, "Co 3d": {"electrons_per_atom": 7.9, "centre_eV": -1.95, "lower_mark_eV": -2.7, "upper_mark_eV": -1.0}, "Zn 3d": {"electrons_per_atom": 9.9, "centre_eV": -7.15, "lower_mark_eV": -7.2, "upper_mark_eV": -7.1}}, "states_at_the_fermi_level_per_eV_per_atom": 0.72, "mean_states_per_eV_per_atom_in_ranges_from_the_fermi_level": {"−1.5 to 0 eV": 1.01, "−0.3 to 0 eV": 0.71, "0 to 0.3 eV": 0.9, "0 to 1.5 eV": 1.1}, "shares_at_the_fermi_level_percent": {"Y 4d": 71, "Co 3d": 9, "the rest": 20}, "states_at_the_fermi_level_per_eV_per_atom_of_its_element": {"Y 4d": 0.77, "Co 3d": 0.38, "Zn 3d": 0.011}}, "ground_state": {"method": "r²SCAN", "program": "our DFT code", "energy_above_hull_meV_per_atom": 52, "magnetic_order": "antiferromagnetic"}, "notes_on_the_results": {"notes": ["Within 1.5 eV of the Fermi level the density of states, per eV and atom and averaged over about 0.1 eV, is highest (1.48) at −1.30 eV. It stays above half of that from −2.83 to −0.23 eV, which reaches beyond those 1.5 eV. Within 1.5 eV of the Fermi level it is lowest (0.69) at −0.10 eV.", "The remaining notes are on the crystal's structure and ground state.", "In its magnetic order, a distortion shifts atoms by up to 0.02 Å, which is averaged out in the structure that is given."]}, "run_times": {"this_property": ["Our DFT code, r²SCAN single point with density of states (24 atoms, 90 k-points, 495-point k-mesh for the density of states, spin-polarised): 5.3 min on 16 vCPUs (AMD EPYC)."]}}